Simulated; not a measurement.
{"formula": "ScMgPdCu", "space_group": "F-43m", "property": "optical response and colour of a metal", "method": {"name": "r²SCAN", "program": "dft", "known_error": "In our tests on 21 metals, its reflectance near 633 nm missed the measured one by 4 percentage points in the median, but by 19 to 28 in copper, TiN and AuAl₂, and in an earlier test by 38 in VN."}, "notes": ["The spectrum is that of independent particles, without local fields or spin–orbit coupling. The free electrons' damping isn't calculated, but taken as 0.1 eV. The transitions between bands are smeared by 0.1 eV, and their lifetimes, which would smooth peaks and dips, are left out.", "A reflectance is a flat surface's at normal incidence, and the colour is that of its mirror reflection in daylight. They and ε are means over polarisations. The film is free-standing and has that mean ε, and the sunlight is AM1.5G. The sphere is far smaller than the wavelength, and a value for a range is a mean over photon energy.", "r²SCAN puts the filled d bands of Cu too high, so any transitions from them begin too low, in a true metal by some tenths of an eV.", "The lowest plasmon is taken as the first energy at which ε₁ rises through zero with an ε₂ under 2, or under 5 if that zero is sharp. The strongest peak of energy loss can lie far higher. Over 8 eV ε₁ often grazes zero, so the plasmon can be many eV wide, and another zero could have counted. Its energy hasn't been tested against measurement."], "structure": {"cell": {"a": 6.415}, "sites": [["Sc", "4a", 0, 0, 0], ["Mg", "4b", 0.5, 0.5, 0.5], ["Pd", "4c", 0.25, 0.25, 0.25], ["Cu", "4d", 0.75, 0.75, 0.75]], "relaxed_in": "r²SCAN", "starting_structure": "a calculated one from the Open Quantum Materials Database"}, "values": {"unscreened_plasma_energy_of_free_electrons_eV": 6.34, "lowest_plasmon_eV": 12.22, "interband_onset_eV": null, "reflectance_percent": {"450 nm": 38, "550 nm": 38, "633 nm": 66, "650 nm": 72}, "permittivity_at_633_nm": {"ε1": -5.4, "ε2": 3.8}, "interband_ε2": {"0.5 eV": 113, "0.75 eV": 26, "1 eV": 9.7, "1.25 eV": 5.5, "1.5 eV": 4.0, "2 eV": 3.6, "3 eV": 7.3, "5 eV": 7.0}, "plasmonic_quality_−ε1/ε2_at_633_nm": 1.4, "colour_CIELAB": {"L*": 72, "a*": 13, "b*": 6, "C*": 15}, "sunlight_absorbed_by_an_opaque_piece_percent": 30, "daylight_through_a_10_nm_film_percent": 54, "absorption_of_a_small_sphere_in_water_um2_per_um3": {"400 to 700 nm": 33, "700 to 1350 nm": 3.0}, "mean_interband_ε2_from_800_to_2500_nm": 22}, "ground_state": {"method": "r²SCAN", "program": "dft", "energy_above_hull_meV_per_atom": 26, "magnetic_order": "none"}, "notes_on_the_results": {"notes": ["The mean ε₁ first rises through zero at 2.82 eV, but with an ε₂ of 7.7 that is too damped to count as a plasmon. The lowest zero that is sharp, or has little loss, is the plasmon at 12.22 eV.", "Up to 8 eV, the mean ε₂ of the transitions between bands has local peaks of 11 at 3.7 eV, 8.6 at 5.2 eV and 7.7 at 6.0 eV. It is already over 1 at 0.3 eV, the lowest energy that is looked at, so no onset is given. A clear window, in which it stays under 1 just above the plasmon, is looked for only where the plasmon lies under 5 eV.", "Between 0.5 and 5 eV, a small sphere of it in water absorbs with its most prominent peak at 2.00 eV, where its cross-section for each volume is 50 μm² per μm³ and ε is −4.3 + 4.1i. The sphere's plasmon needs ε₁ near −3.5 and a small ε₂."]}, "run_times": {"this_property": ["r²SCAN single point with independent-particle optics (4 atoms, 1,024 k-points, 62 bands, k·p interpolation between the k-points): 26 s on 4 vCPUs (AMD EPYC)."]}}